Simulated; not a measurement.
{"formula": "Bi14WO24", "space_group": "I4/m", "property": "electric field gradients and quadrupole couplings", "method": {"name": "r²SCAN", "program": "dft", "known_error": "In our tests on 74 crystals, none a known magnet or with a U, 83 quadrupole couplings lay typically 10% from the measured ones, but small ones can be far off, and in four salts with nearly degenerate d orbitals Fe's Mössbauer splittings were mostly 1.6 to 3 times too large."}, "notes": ["The gradients are for atoms at rest. Vzz is the tensor's principal value of largest size. A coupling is the size of eQVzz/h, for the isotope's tabulated quadrupole moment Q (Stone, IAEA, INDC(NDS)-0833, 2021, and for Bi arXiv:2503.19488). A site's number counts its element's sites in the structure's order. The gradients are calculated with harder PAW data than usual, which can change the gradients at elements other than Bi by about a tenth.", "Spin–orbit coupling is left out, which can move the gradients at and beside Bi and W. In our tests it moved some heavy elements' by next to nothing, and Bi's in Bi₂Se₃ by over half.", "The remaining notes are on the crystal's structure and ground state.", "Without a U, r²SCAN can turn an insulating oxide or halide with moments into a metal.", "r²SCAN can give a metal moments that are too large, or that the real one lacks, and can choose the wrong order."], "caution": "Some of these results are doubtful; see the notes after them.", "structure": {"cell": {"a": 8.646, "c": 17.071}, "sites": [["Bi", "4e", 0, 0, 0.3437], ["Bi", "8h", 0.2033, 0.436, 0], ["Bi", "16i", 0.1092, 0.705, 0.1675], ["W", "2a", 0, 0, 0], ["O", "8g", 0, 0.5, 0.1184], ["O", "8h", 0.0527, 0.2082, 0], ["O", "16i", 0.0795, 0.2549, 0.2544], ["O", "16i", 0.1368, 0.1771, 0.4182]], "relaxed_in": "r²SCAN", "starting_structure": "a calculated one from the Materials Project"}, "values": {"sites": {"Bi1": {"Vzz_1e21_V_per_m2": -18.5, "asymmetry": 0.3, "Vzz_axis": "along c", "isotope": "209Bi", "quadrupole_coupling_size_MHz": 189, "highest_NQR_line_MHz": 31.3}, "Bi2": {"Vzz_1e21_V_per_m2": -37.0, "asymmetry": 0.52, "Vzz_axis": "at right angles to c", "isotope": "209Bi", "quadrupole_coupling_size_MHz": 378, "highest_NQR_line_MHz": 61.6}, "Bi3": {"Vzz_1e21_V_per_m2": -56.8, "asymmetry": 0.11, "isotope": "209Bi", "quadrupole_coupling_size_MHz": 580, "highest_NQR_line_MHz": 96.6}, "W": {"Vzz_1e21_V_per_m2": 123, "asymmetry": 0.1}, "O1": {"Vzz_1e21_V_per_m2": 7.33, "asymmetry": 0.49, "isotope": "17O", "quadrupole_coupling_size_MHz": 4.54, "highest_NQR_line_MHz": 1.3}, "O2": {"Vzz_1e21_V_per_m2": -7.1, "asymmetry": 0.57, "isotope": "17O", "quadrupole_coupling_size_MHz": 4.4, "highest_NQR_line_MHz": 1.25}, "O3": {"Vzz_1e21_V_per_m2": 7.61, "asymmetry": 0.42, "isotope": "17O", "quadrupole_coupling_size_MHz": 4.71, "highest_NQR_line_MHz": 1.37}, "O4": {"Vzz_1e21_V_per_m2": 4.16, "asymmetry": 0.6, "isotope": "17O", "quadrupole_coupling_size_MHz": 2.58, "highest_NQR_line_MHz": 0.729}}}, "ground_state": {"method": "r²SCAN", "program": "dft", "energy_above_hull_meV_per_atom": 121, "magnetic_order": "ferrimagnetic", "kind_of_order_is_decided_in_this_method": false}, "notes_on_the_results": {"notes": ["By Löwdin's projections, Bi1's p orbital along the axis of Vzz holds 0.59 electrons, and the two across it 0.51 each on average; Bi2's p orbital along the axis of Vzz holds 0.60 electrons, and the two across it 0.52 each on average; Bi3's p orbital along the axis of Vzz holds 0.70 electrons, and the two across it 0.53 each on average. These counts move charge from anions to cations, so they compare only between sites with like neighbours, and to about 0.03 electron. In our tests an imbalance of under 0.2 electron followed the gradient poorly.", "At W, O1, O2, O3 and O4, a coarser mesh of k-points may change the gradient by up to a quarter, or by 0.04 × 10²¹ V/m² where it is small.", "The gradients are those of the magnetic state, whose order, uneven filling of the orbitals or slight distortion can give a site a gradient or an asymmetry that the structure's symmetry forbids. Where it makes a site's atoms differ, the largest is given. Vzz runs from −37.0 to −28.5 at Bi2, from −6.11 to +7.33 at O1, from −7.10 to +6.43 at O2 and from +2.12 to +4.16 at O4. An NQR line leaves out the hyperfine field of that order, which would split it.", "The remaining notes are on the crystal's structure and ground state.", "Another structure of this formula, one from the Materials Project in space group P1, lies 116 meV per atom below the crystal.", "The magnetic order is undecided, since the lowest states are too close to rank with confidence.", "A distortion to a lower symmetry strains the crystal by up to 0.5% and shifts atoms by up to 0.05 Å, which is averaged out in the structure that is given.", "The ground state's Fermi level lies about 0.1 eV below a gap of about 0.9 eV, with 1 hole between them for every 39 atoms."]}, "run_times": {"this_property": ["r²SCAN single point with electric field gradients, 2 runs (39 atoms, spin-polarised, 800 eV cutoff): 11 min (96 k-points) and 26 min (168 k-points) on 16 vCPUs (Intel Xeon).", "r²SCAN single point (39 atoms, 128 k-points, spin-polarised): 2.2 min on 16 vCPUs (AMD EPYC).", "Together these used 11 vCPU-hours."]}}